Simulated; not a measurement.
{"formula": "CaGe", "space_group": "Cmcm", "property": "plasma frequency and Fermi velocity", "method": {"name": "r²SCAN", "program": "The DFT code and BoltzTraP2 26.3.1", "known_error": "In our tests on 28 metals, its plasma frequencies missed the measured ones by 13% in the median and were mostly too high, most of all in the magnets Fe and FeSn, at 1.7 and 2.6 times the measured."}, "notes": ["BoltzTraP2 interpolated the bands from 347 irreducible k-points. The sums over the Fermi surface are at 300 K, without spin–orbit coupling. The plasma frequency is Drude's, unscreened. All electrons are taken to have one mean free path λ, which isn't calculated. Correlations that make electrons heavier are left out."], "values": {"plasma_frequency_eV": 2.98, "rms_fermi_velocity_1e5_m_per_s": 5.05, "resistivity_times_mean_free_path_1e-16_ohm_m2": 29.9, "lowest_plasma_frequency_eV": 2.09, "highest_plasma_frequency_eV": 3.65, "resistivity_times_mean_free_path_along_best_axis_1e-16_ohm_m2": 19.9, "resistivity_times_mean_free_path_along_worst_axis_1e-16_ohm_m2": 52.7}, "structure": {"cell": {"a": 4.559, "b": 10.781, "c": 4.006}, "sites": [["Ca", "4c", 0, 0.1362, 0.25], ["Ge", "4c", 0, 0.4243, 0.25]], "relaxed_in": "r²SCAN", "starting_structure": "a calculated one from the Materials Project"}, "ground_state": {"method": "r²SCAN", "program": "dft", "energy_above_hull_meV_per_atom": 0, "magnetic_order": "none"}, "notes_on_the_results": {"notes": ["The plasma frequency is 3.65 eV along c, 2.98 along a and 2.09 along b, with a root mean square of 2.98.", "The resistivity times λ is 19.9 × 10⁻¹⁶ Ω m² along c, 31.9 along a and 52.7 along b, with a harmonic mean of 29.9."]}, "run_times": {"this_property": ["r²SCAN single point with band energies, 3 runs (4 atoms, 448 k-points): from 5 s (bands at 137 k-points) to 7 s (bands at 320 k-points) on 4 vCPUs (AMD EPYC), summing to 19 s.", "BoltzTraP2, band interpolation and Boltzmann transport, 2 runs (4 atoms, 3 bands): 3 s (137 irreducible k-points) and 5 s (347 irreducible k-points) on 4 vCPUs (Intel Xeon).", "Together these used 1.8 vCPU-minutes."]}}